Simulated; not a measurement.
{"formula": "GdHAt2", "space_group": "P6_3/mmc", "property": "relaxed structure and formation energy", "method": {"name": "r²SCAN+rVV10", "program": "our DFT code", "known_error": "On layered crystals in our tests, it missed measured formation enthalpies by 0.08 eV per atom and volumes by 1.9% on average."}, "notes": ["DFT took every step of the relaxation. No distortion of lower symmetry was looked for, except any that an order of spins or orbitals brings, so the crystal may be unstable against one.", "The values with spin–orbit coupling rest on a further run, with no atom moved and the spins started along c. All the others leave it out. In our tests on six compounds, our DFT code and VASP differed by 0.01 eV per atom on average in the coupling's effect on the formation energy.", "The hull is built from a list of measured and predicted phases of these elements, in the same method. Most of those were relaxed by a learned potential and then loosely by DFT, which in a few left the potential's cell as it was.", "The formation energy leaves out zero-point energy, which matters with so much hydrogen.", "Our list of phases has no other structure of this formula, so none was compared.", "Nearly all the compounds of At from which the hull is built are copies of like elements' compounds, so a missing competing phase is likelier than usual.", "Spin–orbit coupling, left out unless a result names it, is strong in At. In our r²SCAN tests it raised four astatides' formation energies by 0.2 eV per At atom, lowered KAtF₄'s by as much, and narrowed the astatides' gaps by up to 0.9 eV.", "Astatine has no stable isotope, so this crystal is radioactive.", "Its gap is called direct or indirect in the zone of the magnetic cell, which is 4 times as large as the crystal's primitive cell and folds its bands.", "The gap in r²SCAN+rVV10 is typically 20 to 30% too narrow, by our tests.", "With spin–orbit coupling a gap in r²SCAN+rVV10 is usually too narrow, so it needn't be nearer the real one than the gap without.", "r²SCAN+rVV10 can choose the wrong magnetic order, or give one to a crystal that really has none."], "caution": "Some of these results are doubtful; see the notes after them.", "structure": {"cell": {"a": 4.085, "c": 15.925}, "sites": [["Gd", "2b", 0, 0, 0.25], ["H", "2c", "1/3", "2/3", 0.25], ["At", "4f", "1/3", "2/3", 0.6109]], "relaxed_in": "r²SCAN+rVV10", "before_relaxation": {"source": "a guess, made by putting other elements into another crystal's structure, with its cell estimated from like compounds, by learned potentials and a fit to DFT's volumes", "space_group": "P6_3/mmc", "cell": {"a": 4.099, "c": 16.814}, "sites": [["Gd", "2b", 0, 0, 0.25], ["H", "2c", "1/3", "2/3", 0.25], ["At", "4f", "1/3", "2/3", 0.6196]]}}, "values": {"formation_energy_eV_per_atom": -1.182, "energy_above_hull_meV_per_atom": 0, "band_gap_eV": 2.46, "gap_is_direct": true, "least_direct_gap_eV": 2.46, "density_g_per_cm3": 8.34, "volume_Å3_per_atom": 28.77, "magnetic_order": "antiferromagnetic", "kind_of_order_is_decided_in_this_method": true, "net_moment_μB_per_formula_unit": 0.0, "formation_energy_with_spin_orbit_eV_per_atom": -1.08, "band_gap_with_spin_orbit_eV": 1.66, "dimensions_of_bonding": 2, "is_polar": false, "nearest_neighbours_Å": {"Gd–H": 2.36, "Gd–At": 3.24}, "neighbours": {"Gd": "3 H at 2.36 Å and 6 At at 3.24 Å [GdH₃At₆ tricapped trigonal prism]", "H": "3 Gd at 2.36 Å", "At": "3 Gd at 3.24 Å"}, "lowest_mixture_of_other_formulas": [{"formula": "GdAt3", "space_group": "R-3", "share_of_atoms": 0.667, "formation_energy_eV_per_atom": -1.312, "structure_is_by_analogy": true}, {"formula": "GdH3", "space_group": "P-3c1", "share_of_atoms": 0.333, "formation_energy_eV_per_atom": -0.698, "structure_is_from": "the Materials Project"}], "energy_above_that_mixture_meV_per_atom": -74}, "notes_on_the_results": {"notes": ["Through its 3 H, Gd shares corners with 6 Gd (Gd–H–Gd 120°). That count leaves out At.", "The strongest bonds, judged by their lengths, form layers, and the shortest contact between those is At–At at 4.25 Å.", "The formation energy is relative to ferromagnetic hcp Gd, H₂ molecules and solid At₂ (a calculated form, as the solid has never been made).", "The relaxed crystal is itself among the listed phases, one built by analogy with a form of GdHI₂.", "Its band edges weren't searched for again with spin–orbit coupling, so its gap with that may be too wide."]}, "run_times": {"relaxation_and_ground_state": ["Our DFT code, r²SCAN+rVV10 single point, 7 runs (spin-polarised): from 37 s (8 atoms, 72 k-points, light settings) to 1.7 min (16 atoms, 36 k-points, light settings) on 4 vCPUs (Intel Xeon), summing to 7.3 min.", "Our DFT code, r²SCAN+rVV10 single point, 3 runs (spin-polarised, light settings): from 29 s (16 atoms, 36 k-points) to 85 s (32 atoms, 24 k-points) on 16 vCPUs, summing to 2.8 min.", "Our DFT code, r²SCAN+rVV10 relaxation, 5 runs (spin-polarised): from 61 s (8 atoms, 432 k-points, 6 steps) to 5.3 min (16 atoms, 216 k-points, 2 steps) on 16 vCPUs, summing to 16 min.", "Our DFT code, r²SCAN+rVV10 single point with band energies, 4 runs (32 atoms, spin-polarised): from 2.3 min (108 k-points, bands at 7 k-points) to 8.2 min (108 k-points, bands at 25 k-points) on 16 vCPUs, summing to 17 min.", "Our DFT code, r²SCAN+rVV10+SOC single point with band energies (32 atoms, 8 k-points, bands at 15 k-points): 30 min on 16 vCPUs (Intel Xeon).", "Together these used 18 vCPU-hours."]}}